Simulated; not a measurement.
{"formula": "Ba3Y4O9", "space_group": "R32", "property": "Seebeck coefficient against doping and temperature", "of": {"carriers": "electrons"}, "method": {"name": "Boltzmann equation at a constant relaxation time, on HSE06's bands with spin–orbit coupling, as our own script fitted them to its levels and r²SCAN's", "program": "The DFT code and BoltzTraP2 26.3.1", "known_error": "In our only tests with gaps over 1 eV in r²SCAN, on three oxides and TiCoSb, whose gaps reach 2.2 eV, it fell short of all 14 measured coefficients, typically by a third. Our checks add no k-points between the lines that a note describes, so a value can occasionally be off by several times what they show, above all where many bands cross near an edge, as in a supercell."}, "notes": ["Each mass is that of one parabolic band with as many electrons and the same conductivity or Seebeck coefficient.", "The values without an axis are for grains of all orientations side by side.", "While one sign of carrier conducts, the coefficient depends on how the relaxation time changes with energy, and not on its length. The second set of values has scattering in proportion to the density of states, which in doped crystals missed measurements by more, nearly always falling short, and sometimes had the wrong sign.", "Doping only moves the Fermi level in the static crystal's bands, which is crude at 10²¹ per cm³. Phonon drag and polarons are left out, and whether the crystal can be so doped or so heated isn't calculated.", "The remaining notes are on the crystal's structure and ground state.", "The gap in r²SCAN is typically 20 to 30% too narrow, by our tests."], "structure": {"cell": {"a": 6.096, "c": 25.438}, "sites": [["Ba", "3a", 0, 0, 0], ["Ba", "6c", 0, 0, 0.4169], ["Y", "6c", 0, 0, 0.1565], ["Y", "6c", 0, 0, 0.2819], ["O", "9d", 0.4357, 0, 0], ["O", "18f", 0.0138, 0.5694, 0.4437]], "relaxed_in": "r²SCAN", "starting_structure": "a calculated one from the Materials Project"}, "values": {"net_doping_per_cm3": [1e+18, 1e+19, 1e+20, 1e+21], "seebeck_coefficient_microvolt_per_K": {"300 K": [-437, -245, -104, -76], "600 K": [-598, -403, -228, -108], "900 K": [-688, -490, -298, -130]}, "seebeck_coefficient_with_scattering_by_density_of_states_microvolt_per_K": {"300 K": [-379, -188, -34, 92], "600 K": [-503, -307, -123, 26], "900 K": [-588, -390, -196, -24]}, "seebeck_coefficient_by_axis_microvolt_per_K": {"a": {"300 K": [-431, -240, -96, -63], "600 K": [-584, -388, -212, -93], "900 K": [-672, -475, -283, -116]}, "c": {"300 K": [-443, -251, -113, -86], "600 K": [-612, -416, -241, -119], "900 K": [-700, -502, -310, -139]}}, "conductivity_over_relaxation_time_1e18_per_ohm_m_s": {"300 K": [0.042, 0.41, 3.2, 12], "600 K": [0.02, 0.2, 1.7, 8.9], "900 K": [0.011, 0.11, 1.0, 6.9]}, "conductivity_over_relaxation_time_by_axis_1e18_per_ohm_m_s": {"a": {"300 K": [0.033, 0.32, 2.4, 7.5], "600 K": [0.015, 0.15, 1.2, 5.6], "900 K": [0.0075, 0.074, 0.69, 4.3]}, "c": {"300 K": [0.059, 0.58, 4.8, 20], "600 K": [0.031, 0.31, 2.7, 15], "900 K": [0.018, 0.18, 1.7, 12]}}, "fermi_level_above_the_conduction_band_bottom_eV": {"300 K": [-0.07, 0.0, 0.1, 0.2], "600 K": [-0.22, -0.11, 0.02, 0.17], "900 K": [-0.43, -0.25, -0.07, 0.13]}, "conductivity_mass_in_electron_masses": {"300 K": [0.67, 0.69, 0.89, 2.4], "600 K": [1.4, 1.4, 1.7, 3.2], "900 K": [2.6, 2.6, 2.8, 4.1]}, "seebeck_mass_in_electron_masses": {"300 K": [0.64, 0.65, 0.82, 2.6], "600 K": [1.1, 1.1, 1.3, 2.0], "900 K": [1.5, 1.5, 1.6, 1.7]}, "highest_power_factor_over_relaxation_time_1e10_W_per_m_K2_s": {"300 K": 6.7, "600 K": 11, "900 K": 13}, "doping_at_that_power_factor_per_cm3": {"300 K": 9e+20, "600 K": 5e+20, "900 K": 5e+20}, "seebeck_coefficient_at_that_power_factor_microvolt_per_K": {"300 K": -78, "600 K": -141, "900 K": -178}, "with_a_coefficient_of_at_least_100_microvolt_per_K": {"highest_power_factor_over_relaxation_time_1e10_W_per_m_K2_s": {"300 K": 3.6}, "doping_at_that_power_factor_per_cm3": {"300 K": 1e+20}, "seebeck_coefficient_at_that_power_factor_microvolt_per_K": {"300 K": -100}}, "gap_of_these_bands_eV": 4.79}, "ground_state": {"method": "r²SCAN", "program": "dft", "energy_above_hull_meV_per_atom": 24, "magnetic_order": "none"}, "notes_on_the_results": {"notes": ["The bands are r²SCAN's, corrected by a fit to HSE06's own levels at 34 k-points. Near the edges the fit misses a point that is left out of it by about 3 meV, on average.", "The bands have a gap of 4.79 eV, against a gap of 3.88 eV in r²SCAN with spin–orbit coupling.", "Within 0.3 eV of their bottom, the conduction bands have minima at Γ (one valley) and at the zone-boundary point k = (0.5, 0, 0.5) (3 valleys, 0.18 eV higher). Here k is in the reciprocal axes of the conventional cell. Valleys with a barrier of under 15 meV between them count as one. Where two bands cross, the interpolation can make the crossing look like a valley.", "The sums count the calculated bands' states within 1.2 eV of the band edges, with BoltzTraP2's limit on the Fermi function's argument (fd._FD_XMAX) set to 60. For the second set, our script finds the mean squared velocity at each energy in bins of 0.005 meV, on up to eight randomly shifted k-meshes.", "BoltzTraP2 interpolated the bands from 297 k-points that symmetry leaves distinct, and misses further points near the edges by about 2 meV. The crystal's lattice planes lie up to 8.5 Å apart, so each k-point near a band edge was put on a line of 16 across the zone, at right angles to those planes. As a check, the sums were repeated with lines of half as many, and with a Fourier series that is smoother from one line to the next, each time with other random shifts. That changes the given tables of Seebeck coefficients and conductivities by 1% or less, with a coefficient's size taken as at least 86 μV/K and at most 500.", "The highest power factor is sought among the dopings of 10¹⁷ to 10²¹ per cm³ that give the coefficient the carriers' own sign, and leave the Fermi level within 0.5 eV of the gap. At 300 K its coefficient is under 100 μV/K in size, so the carriers' own conduction of heat would leave a poor thermoelectric.", "The remaining notes are on the crystal's structure and ground state.", "The crystal's relaxation began in space group R3 with 16 atoms in the primitive cell, and ended within 0.03 Å of the higher symmetry of space group R32."]}, "run_times": {"this_property": ["r²SCAN+SOC single point with band energies, 8 runs (16 atoms, 32 k-points): from 24 s (bands at 4 k-points) to 3.1 min (bands at 80 k-points) on 16 vCPUs, summing to 12 min.", "Gaussian-process model of a hybrid's correction to the bands, 3 runs: 1 to 2 s each on 4 vCPUs (AMD EPYC), summing to 5 s.", "HSE06+SOC single point with band energies, 2 runs (16 atoms, 16 k-points, light settings): 9.3 min (bands at 12 k-points) and 16 min (bands at 18 k-points) on 16 vCPUs (AMD EPYC).", "BoltzTraP2, band interpolation and Boltzmann transport, 3 runs (16 atoms, 38 bands): from 60 s to 62 s (both of those: 297 irreducible k-points) on 4 vCPUs (Intel Xeon), summing to 3.1 min.", "BoltzTraP2, band interpolation and search for valleys (16 atoms, 38 bands, 65 irreducible k-points): 4 s on 4 vCPUs (Intel Xeon).", "Together these used 10 vCPU-hours."]}}